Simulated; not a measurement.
{"formula": "Mg(NO3)2", "space_group": "Pa-3", "property": "large polarons", "method": {"name": "r²SCAN, by Fröhlich's model and Feynman's solution of it, from the band masses, the Born charges and the vibrations at Γ", "program": "dft", "known_error": "In our tests on six simple semiconductors and halides, the electrons' coupling lay within 20% of the value that follows from measurements in five (listed by Devreese, arXiv:cond-mat/0004497) and was half of it in CuCl (whose measured phonon we took from memory), and holes, edges of d or f bands and compounds of Pb, Bi or Po weren't tested."}, "notes": ["Masses are in electron masses, at the polar phonons' energy from each band edge, and α is the Fröhlich coupling. The model leaves out short-range forces, which can trap a carrier whatever its α.", "The remaining notes are on the crystal's structure and ground state.", "The gap in r²SCAN is typically 20 to 30% too narrow, by our tests."], "structure": {"cell": {"a": 7.552}, "sites": [["Mg", "4a", 0, 0, 0], ["N", "8c", 0.3227, 0.3227, 0.3227], ["O", "24d", 0.0617, 0.705, 0.3243]], "relaxed_in": "r²SCAN", "starting_structure": "a calculated one from the Materials Project"}, "values": {"electron_frohlich_coupling": 15.8, "electron_polaron_binding_meV": null, "electron_polaron_mass_m_e": null, "hole_frohlich_coupling": null, "hole_polaron_binding_meV": null, "hole_polaron_mass_m_e": null, "mean_longitudinal_polar_phonon_meV": 63}, "ground_state": {"method": "r²SCAN", "program": "dft", "energy_above_hull_meV_per_atom": 0, "magnetic_order": "none"}, "notes_on_the_results": {"notes": ["ε∞ is 2.36 and ε₀ is 4.58, and 1/ε∞ − 1/ε₀, as a mean over directions, is 0.206. The longitudinal polar modes that screen most lie between 40 and 187 meV. One mean stands for them only roughly.", "Electrons, at X: the conductivity mass is 13, and α uses ⟨√m⟩² = 24, over 2 bands. Summed over the polar modes, α is 15.79, and with a mean phonon of 63 meV the length √(ħ/2mω) is 1.6 Å. The polaron is bound by 1860 meV, and its mass is 12000. The bands' mixing, which is left out, would make the polaron heavier. By direction and band, the masses run from about 10 to 74 or more, so one mass stands for them only roughly. The polaron's binding and mass count as no value, since so strongly coupled a carrier may well trap itself and hop, which a large polaron's model doesn't describe.", "Holes, at X: their bands are flat in some direction, so they have no mass, and the model doesn't apply.", "The remaining notes are on the crystal's structure and ground state.", "An estimate puts this formula's other structure higher. It rests on a stored DFT result in the DFT code's r²SCAN+rVV10, shifted by a fit to the scale of the DFT code's r²SCAN. Only the shift depends on a structure that a learned potential relaxed."]}, "run_times": {"this_property": ["r²SCAN DFPT Γ-point phonons, permittivity and Born charges with their ground state (36 atoms, 3×3×3 k-mesh, further k-points of its own for the field's response): 28 s on 16 vCPUs (AMD EPYC).", "r²SCAN single point with band energies (36 atoms, 3×3×3 k-mesh, bands at 56 k-points): 15 s on 16 vCPUs (Intel Xeon).", "Together these used 11 vCPU-minutes."]}}